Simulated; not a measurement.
{"material": "Si₀.₇₅Ge₀.₂₅/Si₀.₉₃₇₅Sn₀.₀₆₂₅ on Si(110)", "family": "junctions of silicon, germanium and tin", "design": {"substrate": "Si", "face": "110", "first": "Si0.75Ge0.25", "second": "Si0.9375Sn0.0625"}, "junction": "Si₀.₇₅Ge₀.₂₅/Si₀.₉₃₇₅Sn₀.₀₆₂₅ on Si(110)", "substrate": "Si", "face": "110", "method": "VASP. Each layer is strained to the substrate's lattice and relaxed in r²SCAN+rVV10. Its band edges are HSE06's, plus the shift that spin–orbit coupling gives the valence edge in r²SCAN. A superlattice of the two, relaxed in r²SCAN, lines them up. An alloy's conduction edge is the centre of its lowest unfolded valley. Its valence edge comes from the centre of its cell's three top levels, split again by the standard three-band formula, with its parents' calculated splitting under this strain and the cell's own strength of spin–orbit coupling.", "check_against_measurements": {"summary": "Against 19 measured junctions on (001), the barrier for holes missed by 0.10 eV on average, which passed narrowly. Most were measured by only one laboratory each, 17 have pure silicon as one side, and only three differ in tin, by up to 10%. The four barriers for electrons all join silicon to alloys with at most 35% germanium, so those in germanium-rich or tin alloys are unchecked, as are junctions of germanium with its tin alloys, the (110) face and the gaps.", "properties": {"barrier for holes": {"bar": "met", "least_change_taken_as_resolved": "0.2 eV"}, "barrier for electrons": {"bar": "missed, with only four measured junctions against the six needed, though those were 0.05 eV off on average", "least_change_taken_as_resolved": "0.2 eV"}}}, "limits": "The atoms are at rest and the interfaces abrupt. Each layer is taken as coherent and uniform, whether or not it could be grown so. This method's gaps are mostly too small, by up to about 0.3 eV in cubic III–V compounds, 0.5 in cubic II–VI ones and 0.9 in ZnO, so it can close a narrow gap that is really open. Against the centre of the top levels in cells of 256 atoms, in r²SCAN without spin–orbit coupling, an alloy's valence edge was mostly within 0.04 eV, but up to 0.12 too low in alloys of very unlike anions, whose highest, partly localised level lay up to 0.18 above it. The small cell also mixes the valleys, so the conduction edge can lie 0.3 eV above the cell's lowest level, and is then uncertain by about 0.1.", "definition": "A barrier is the step in energy that a carrier meets in passing from the first layer into the second, as the mean of the superlattice's two interfaces. For electrons it is the second layer's conduction edge less the first's, and for holes the first layer's valence edge less the second's.", "barriers_eV": {"HSE06": {"electrons": -0.134, "holes": 0.003}, "HSE06 with spin–orbit coupling": {"electrons": -0.134, "holes": 0.006}}, "alignment_as_calculated": "of type II, with electrons in the second layer and holes in the first, whose edges lie 0.77 eV apart, though its smaller barrier is near enough to zero for the method's error to change the type", "first_layer": {"material": "Si0.75Ge0.25", "cell": "one special quasirandom structure of 32 atoms", "unstrained_a_by_Vegards_law_A": 5.486, "mean_strain_in_plane_percent": -0.98, "strain_along_growth_axis_percent": 0.31, "mean_tensile_stress_in_plane_GPa": -1.9, "mean_bond_lengths_A": {"Ge–Ge": 2.415, "Si–Ge": 2.379, "Si–Si": 2.346}, "band_gap_eV": {"HSE06": 0.936, "HSE06 with spin–orbit coupling": 0.907}, "HSE06_valleys_above_conduction_edge_eV": {"Δ": [0.09, 0.09, 0.0], "X": [0.18, 0.21, 0.06], "L": [0.98, 0.99, 0.82, 0.83], "Γ": [2.1]}, "splitting_of_top_two_valence_bands_from_its_parents_under_this_strain_eV": 0.058, "small_cells_own_highest_level_above_the_valence_edge_eV": -0.004, "structure_before_relaxing": {"cell_A": [[7.682, 0.0, 0.0], [0.0, 10.864, 0.0], [0.0, 0.0, 7.805]], "symbols": ["Si", "Si", "Si", "Ge", "Si", "Si", "Si", "Si", "Ge", "Si", "Si", "Si", "Ge", "Si", "Si", "Si", "Si", "Si", "Si", "Si", "Si", "Ge", "Ge", "Si", "Ge", "Si", "Ge", "Si", "Si", "Ge", "Si", "Si"], "positions_A": [[0.0, 0.0, 0.976], [0.0, 1.358, 2.927], [1.92, 2.716, 2.927], [1.92, 4.074, 0.976], [0.0, 0.0, 4.878], [0.0, 1.358, 6.829], [1.92, 2.716, 6.829], [1.92, 4.074, 4.878], [0.0, 5.432, 0.976], [0.0, 6.79, 2.927], [1.92, 8.148, 2.927], [1.92, 9.506, 0.976], [0.0, 5.432, 4.878], [0.0, 6.79, 6.829], [1.92, 8.148, 6.829], [1.92, 9.506, 4.878], [3.841, 0.0, 0.976], [3.841, 1.358, 2.927], [5.762, 2.716, 2.927], [5.762, 4.074, 0.976], [3.841, 0.0, 4.878], [3.841, 1.358, 6.829], [5.762, 2.716, 6.829], [5.762, 4.074, 4.878], [3.841, 5.432, 0.976], [3.841, 6.79, 2.927], [5.762, 8.148, 2.927], [5.762, 9.506, 0.976], [3.841, 5.432, 4.878], [3.841, 6.79, 6.829], [5.762, 8.148, 6.829], [5.762, 9.506, 4.878]]}, "structure_after_relaxing": {"cell_A": [[7.682, 0.0, 0.0], [0.0, 10.864, 0.0], [0.0, 0.0, 7.782]], "symbols": ["Si", "Si", "Si", "Ge", "Si", "Si", "Si", "Si", "Ge", "Si", "Si", "Si", "Ge", "Si", "Si", "Si", "Si", "Si", "Si", "Si", "Si", "Ge", "Ge", "Si", "Ge", "Si", "Ge", "Si", "Si", "Ge", "Si", "Si"], "positions_A": [[0.008, 0.01, 0.976], [-0.003, 1.342, 2.925], [1.92, 2.678, 2.946], [1.912, 4.02, 0.976], [0.003, 0.006, 4.86], [0.022, 1.331, 6.802], [1.9, 2.704, 6.78], [1.935, 4.045, 4.859], [-0.018, 5.465, 0.977], [0.024, 6.815, 2.923], [1.92, 8.163, 2.923], [1.918, 9.501, 0.983], [0.006, 5.444, 4.86], [-0.002, 6.831, 6.805], [1.902, 8.186, 6.807], [1.914, 9.506, 4.855], [3.835, -0.015, 0.996], [3.845, 1.337, 2.922], [5.763, 2.7, 2.922], [5.768, 4.052, 1.004], [3.839, -0.021, 4.841], [3.817, 1.322, 6.806], [5.782, 2.73, 6.806], [5.745, 4.071, 4.832], [3.857, 5.437, 0.999], [3.817, 6.795, 2.946], [5.762, 8.168, 2.926], [5.765, 9.527, 0.957], [3.834, 5.415, 4.839], [3.844, 6.809, 6.78], [5.781, 8.193, 6.804], [5.769, 9.531, 4.882]]}}, "second_layer": {"material": "Si0.9375Sn0.0625", "cell": "one special quasirandom structure of 32 atoms", "unstrained_a_by_Vegards_law_A": 5.5, "mean_strain_in_plane_percent": -1.24, "strain_along_growth_axis_percent": 0.61, "mean_tensile_stress_in_plane_GPa": -2.6, "mean_bond_lengths_A": {"Si–Si": 2.348, "Si–Sn": 2.511}, "band_gap_eV": {"HSE06": 0.806, "HSE06 with spin–orbit coupling": 0.778}, "HSE06_valleys_above_conduction_edge_eV": {"Δ": [0.15, 0.16, 0.0], "X": [0.29, 0.25, 0.02], "L": [1.24, 1.25, 1.03, 1.02], "Γ": [2.06]}, "splitting_of_top_two_valence_bands_from_its_parents_under_this_strain_eV": 0.067, "small_cells_own_highest_level_above_the_valence_edge_eV": 0.018, "structure_before_relaxing": {"cell_A": [[7.682, 0.0, 0.0], [0.0, 10.864, 0.0], [0.0, 0.0, 7.836]], "symbols": ["Si", "Si", "Si", "Si", "Si", "Si", "Si", "Si", "Si", "Si", "Si", "Si", "Si", "Sn", "Si", "Si", "Si", "Si", "Si", "Si", "Si", "Si", "Si", "Si", "Si", "Si", "Si", "Si", "Si", "Si", "Si", "Sn"], "positions_A": [[0.0, 0.0, 0.98], [0.0, 1.358, 2.939], [1.92, 2.716, 2.939], [1.92, 4.074, 0.98], [0.0, 0.0, 4.898], [0.0, 1.358, 6.857], [1.92, 2.716, 6.857], [1.92, 4.074, 4.898], [0.0, 5.432, 0.98], [0.0, 6.79, 2.939], [1.92, 8.148, 2.939], [1.92, 9.506, 0.98], [0.0, 5.432, 4.898], [0.0, 6.79, 6.857], [1.92, 8.148, 6.857], [1.92, 9.506, 4.898], [3.841, 0.0, 0.98], [3.841, 1.358, 2.939], [5.762, 2.716, 2.939], [5.762, 4.074, 0.98], [3.841, 0.0, 4.898], [3.841, 1.358, 6.857], [5.762, 2.716, 6.857], [5.762, 4.074, 4.898], [3.841, 5.432, 0.98], [3.841, 6.79, 2.939], [5.762, 8.148, 2.939], [5.762, 9.506, 0.98], [3.841, 5.432, 4.898], [3.841, 6.79, 6.857], [5.762, 8.148, 6.857], [5.762, 9.506, 4.898]]}, "structure_after_relaxing": {"cell_A": [[7.682, 0.0, 0.0], [0.0, 10.864, 0.0], [0.0, 0.0, 7.826]], "symbols": ["Si", "Si", "Si", "Si", "Si", "Si", "Si", "Si", "Si", "Si", "Si", "Si", "Si", "Sn", "Si", "Si", "Si", "Si", "Si", "Si", "Si", "Si", "Si", "Si", "Si", "Si", "Si", "Si", "Si", "Si", "Si", "Sn"], "positions_A": [[0.004, 0.007, 0.979], [0.019, 1.378, 2.918], [1.941, 2.722, 2.917], [1.938, 4.035, 0.995], [0.114, 0.104, 4.892], [0.019, 1.379, 6.866], [1.92, 2.749, 6.864], [1.939, 4.044, 4.871], [0.016, 5.311, 1.092], [0.023, 6.752, 2.911], [1.927, 8.156, 2.93], [1.939, 9.529, 0.995], [-0.002, 5.343, 4.772], [0.021, 6.753, 6.862], [2.033, 8.261, 6.845], [1.943, 9.535, 4.87], [3.838, 0.034, 1.001], [3.825, 1.377, 2.92], [5.743, 2.696, 2.935], [5.739, 4.038, 0.996], [3.733, 0.133, 4.878], [3.824, 1.383, 6.868], [5.763, 2.723, 6.846], [5.741, 4.041, 4.871], [3.817, 5.412, 0.98], [3.822, 6.754, 2.915], [5.762, 8.05, 2.817], [5.742, 9.528, 1.006], [3.84, 5.441, 4.889], [3.812, 6.76, 6.868], [5.64, 8.155, 6.975], [5.748, 9.514, 4.872]]}}, "superlattice_before_relaxing": {"cell_A": [[7.682, 0.0, 0.0], [0.0, 10.864, 0.0], [0.0, 0.0, 31.217]], "symbols": ["Si", "Si", "Si", "Ge", "Si", "Si", "Si", "Si", "Ge", "Si", "Si", "Si", "Ge", "Si", "Si", "Si", "Si", "Si", "Si", "Si", "Si", "Ge", "Ge", "Si", "Ge", "Si", "Ge", "Si", "Si", "Ge", "Si", "Si", "Si", "Si", "Si", "Ge", "Si", "Si", "Si", "Si", "Ge", "Si", "Si", "Si", "Ge", "Si", "Si", "Si", "Si", "Si", "Si", "Si", "Si", "Ge", "Ge", "Si", "Ge", "Si", "Ge", "Si", "Si", "Ge", "Si", "Si", "Si", "Si", "Si", "Si", "Si", "Si", "Si", "Si", "Si", "Si", "Si", "Si", "Si", "Sn", "Si", "Si", "Si", "Si", "Si", "Si", "Si", "Si", "Si", "Si", "Si", "Si", "Si", "Si", "Si", "Si", "Si", "Sn", "Si", "Si", "Si", "Si", "Si", "Si", "Si", "Si", "Si", "Si", "Si", "Si", "Si", "Sn", "Si", "Si", "Si", "Si", "Si", "Si", "Si", "Si", "Si", "Si", "Si", "Si", "Si", "Si", "Si", "Si", "Si", "Sn"], "positions_A": [[0.008, 0.01, 0.976], [7.679, 1.342, 2.925], [1.92, 2.678, 2.946], [1.912, 4.02, 0.976], [0.003, 0.006, 4.86], [0.022, 1.331, 6.802], [1.9, 2.704, 6.78], [1.935, 4.045, 4.859], [7.664, 5.465, 0.977], [0.024, 6.815, 2.923], [1.92, 8.163, 2.923], [1.918, 9.501, 0.983], [0.006, 5.444, 4.86], [7.68, 6.831, 6.805], [1.902, 8.186, 6.807], [1.914, 9.506, 4.855], [3.835, 10.849, 0.996], [3.845, 1.337, 2.922], [5.763, 2.7, 2.922], [5.768, 4.052, 1.004], [3.839, 10.843, 4.841], [3.817, 1.322, 6.806], [5.782, 2.73, 6.806], [5.745, 4.071, 4.832], [3.857, 5.437, 0.999], [3.817, 6.795, 2.946], [5.762, 8.168, 2.926], [5.765, 9.527, 0.957], [3.834, 5.415, 4.839], [3.844, 6.809, 6.78], [5.781, 8.193, 6.804], [5.769, 9.531, 4.882], [0.008, 0.01, 8.758], [7.679, 1.342, 10.708], [1.92, 2.678, 10.728], [1.912, 4.02, 8.758], [0.003, 0.006, 12.643], [0.022, 1.331, 14.584], [1.9, 2.704, 14.563], [1.935, 4.045, 12.641], [7.664, 5.465, 8.759], [0.024, 6.815, 10.705], [1.92, 8.163, 10.705], [1.918, 9.501, 8.765], [0.006, 5.444, 12.643], [7.68, 6.831, 14.588], [1.902, 8.186, 14.589], [1.914, 9.506, 12.638], [3.835, 10.849, 8.779], [3.845, 1.337, 10.704], [5.763, 2.7, 10.705], [5.768, 4.052, 8.786], [3.839, 10.843, 12.623], [3.817, 1.322, 14.588], [5.782, 2.73, 14.588], [5.745, 4.071, 12.614], [3.857, 5.437, 8.781], [3.817, 6.795, 10.729], [5.762, 8.168, 10.708], [5.765, 9.527, 8.739], [3.834, 5.415, 12.622], [3.844, 6.809, 14.563], [5.781, 8.193, 14.586], [5.769, 9.531, 12.664], [0.004, 0.007, 16.544], [0.019, 1.378, 18.483], [1.941, 2.722, 18.482], [1.938, 4.035, 16.56], [0.114, 0.104, 20.457], [0.019, 1.379, 22.43], [1.92, 2.749, 22.429], [1.939, 4.044, 20.436], [0.016, 5.311, 16.657], [0.023, 6.752, 18.476], [1.927, 8.156, 18.494], [1.939, 9.529, 16.559], [7.68, 5.343, 20.337], [0.021, 6.753, 22.427], [2.033, 8.261, 22.41], [1.943, 9.535, 20.435], [3.838, 0.034, 16.565], [3.825, 1.377, 18.485], [5.743, 2.696, 18.5], [5.739, 4.038, 16.561], [3.733, 0.133, 20.443], [3.824, 1.383, 22.433], [5.763, 2.723, 22.411], [5.741, 4.041, 20.436], [3.817, 5.412, 16.545], [3.822, 6.754, 18.48], [5.762, 8.05, 18.382], [5.742, 9.528, 16.571], [3.84, 5.441, 20.454], [3.812, 6.76, 22.433], [5.64, 8.155, 22.54], [5.748, 9.514, 20.437], [0.004, 0.007, 24.37], [0.019, 1.378, 26.309], [1.941, 2.722, 26.308], [1.938, 4.035, 24.386], [0.114, 0.104, 28.283], [0.019, 1.379, 30.256], [1.92, 2.749, 30.255], [1.939, 4.044, 28.262], [0.016, 5.311, 24.483], [0.023, 6.752, 26.302], [1.927, 8.156, 26.32], [1.939, 9.529, 24.385], [7.68, 5.343, 28.162], [0.021, 6.753, 30.253], [2.033, 8.261, 30.236], [1.943, 9.535, 28.261], [3.838, 0.034, 24.391], [3.825, 1.377, 26.311], [5.743, 2.696, 26.326], [5.739, 4.038, 24.387], [3.733, 0.133, 28.269], [3.824, 1.383, 30.259], [5.763, 2.723, 30.237], [5.741, 4.041, 28.262], [3.817, 5.412, 24.371], [3.822, 6.754, 26.305], [5.762, 8.05, 26.208], [5.742, 9.528, 24.396], [3.84, 5.441, 28.28], [3.812, 6.76, 30.259], [5.64, 8.155, 30.366], [5.748, 9.514, 28.263]]}, "superlattice_after_relaxing": {"cell_A": [[7.682, 0.0, 0.0], [0.0, 10.864, 0.0], [0.0, 0.0, 31.217]], "symbols": ["Si", "Si", "Si", "Ge", "Si", "Si", "Si", "Si", "Ge", "Si", "Si", "Si", "Ge", "Si", "Si", "Si", "Si", "Si", "Si", "Si", "Si", "Ge", "Ge", "Si", "Ge", "Si", "Ge", "Si", "Si", "Ge", "Si", "Si", "Si", "Si", "Si", "Ge", "Si", "Si", "Si", "Si", "Ge", "Si", "Si", "Si", "Ge", "Si", "Si", "Si", "Si", "Si", "Si", "Si", "Si", "Ge", "Ge", "Si", "Ge", "Si", "Ge", "Si", "Si", "Ge", "Si", "Si", "Si", "Si", "Si", "Si", "Si", "Si", "Si", "Si", "Si", "Si", "Si", "Si", "Si", "Sn", "Si", "Si", "Si", "Si", "Si", "Si", "Si", "Si", "Si", "Si", "Si", "Si", "Si", "Si", "Si", "Si", "Si", "Sn", "Si", "Si", "Si", "Si", "Si", "Si", "Si", "Si", "Si", "Si", "Si", "Si", "Si", "Sn", "Si", "Si", "Si", "Si", "Si", "Si", "Si", "Si", "Si", "Si", "Si", "Si", "Si", "Si", "Si", "Si", "Si", "Sn"], "positions_A": [[0.004, 0.017, 0.95], [7.671, 1.33, 2.923], [1.929, 2.644, 2.989], [1.944, 3.975, 1.027], [0.001, -0.003, 4.867], [0.022, 1.324, 6.81], [1.898, 2.7, 6.797], [1.929, 4.045, 4.877], [7.665, 5.33, 1.128], [0.018, 6.816, 2.957], [1.923, 8.166, 2.904], [1.944, 9.545, 0.975], [0.006, 5.456, 4.9], [7.679, 6.821, 6.85], [1.897, 8.177, 6.822], [1.905, 9.486, 4.86], [3.831, 10.932, 0.981], [3.845, 1.32, 2.967], [5.745, 2.684, 2.931], [5.732, 3.993, 0.981], [3.837, 10.81, 4.866], [3.813, 1.313, 6.818], [5.781, 2.725, 6.809], [5.748, 4.074, 4.832], [3.847, 5.443, 0.972], [3.819, 6.793, 2.937], [5.756, 8.179, 2.956], [5.732, 9.569, 1.01], [3.831, 5.412, 4.838], [3.841, 6.798, 6.791], [5.782, 8.179, 6.836], [5.774, 9.514, 4.921], [0.007, 0.004, 8.772], [7.679, 1.329, 10.728], [1.92, 2.662, 10.752], [1.912, 4.006, 8.783], [0.005, 0.001, 12.672], [0.023, 1.328, 14.618], [1.903, 2.711, 14.608], [1.938, 4.027, 12.664], [7.664, 5.451, 8.793], [0.024, 6.808, 10.731], [1.92, 8.159, 10.724], [1.917, 9.495, 8.779], [0.008, 5.427, 12.659], [7.681, 6.808, 14.607], [1.902, 8.169, 14.61], [1.914, 9.497, 12.663], [3.833, 10.843, 8.796], [3.844, 1.323, 10.726], [5.761, 2.687, 10.722], [5.767, 4.038, 8.802], [3.838, 10.838, 12.65], [3.818, 1.314, 14.622], [5.782, 2.731, 14.62], [5.743, 4.058, 12.632], [3.856, 5.427, 8.8], [3.815, 6.788, 10.752], [5.761, 8.163, 10.725], [5.764, 9.522, 8.759], [3.832, 5.406, 12.648], [3.845, 6.782, 14.611], [5.783, 8.175, 14.582], [5.769, 9.524, 12.677], [0.007, -0.0, 16.571], [0.025, 1.39, 18.486], [1.93, 2.753, 18.44], [1.91, 4.076, 16.51], [0.118, 0.113, 20.452], [0.019, 1.384, 22.422], [1.921, 2.753, 22.411], [1.945, 4.043, 20.416], [0.016, 5.445, 16.511], [0.03, 6.753, 18.44], [1.923, 8.153, 18.513], [1.912, 9.485, 16.568], [7.681, 5.33, 20.293], [0.021, 6.766, 22.377], [2.038, 8.273, 22.396], [1.953, 9.554, 20.429], [3.839, -0.048, 16.583], [3.822, 1.393, 18.438], [5.757, 2.712, 18.488], [5.774, 4.098, 16.584], [3.732, 0.168, 20.415], [3.827, 1.392, 22.419], [5.765, 2.729, 22.406], [5.739, 4.038, 20.432], [3.827, 5.407, 16.567], [3.818, 6.755, 18.487], [5.766, 8.038, 18.352], [5.775, 9.489, 16.519], [3.843, 5.444, 20.452], [3.815, 6.771, 22.42], [5.639, 8.173, 22.505], [5.741, 9.534, 20.392], [0.005, 0.014, 24.357], [0.02, 1.389, 26.29], [1.94, 2.735, 26.285], [1.937, 4.048, 24.362], [0.114, 0.107, 28.255], [0.019, 1.379, 30.224], [1.917, 2.742, 30.211], [1.938, 4.06, 28.239], [0.017, 5.33, 24.446], [0.023, 6.761, 26.276], [1.927, 8.162, 26.302], [1.94, 9.535, 24.372], [7.679, 5.356, 28.145], [0.022, 6.772, 30.238], [2.035, 8.279, 30.217], [1.944, 9.543, 28.237], [3.839, 0.04, 24.373], [3.826, 1.39, 26.288], [5.745, 2.709, 26.307], [5.743, 4.051, 24.371], [3.735, 0.137, 28.241], [3.821, 1.391, 30.226], [5.764, 2.722, 30.206], [5.743, 4.053, 28.243], [3.819, 5.421, 24.352], [3.823, 6.763, 26.282], [5.762, 8.058, 26.193], [5.744, 9.534, 24.377], [3.843, 5.453, 28.252], [3.814, 6.787, 30.213], [5.64, 8.172, 30.379], [5.749, 9.518, 28.257]]}, "run_times": ["r²SCAN+rVV10 relaxation of a strained layer in VASP, 2 runs (32 atoms): 843 to 1,089 s each on 16 vCPUs (AMD EPYC, Intel Xeon).", "r²SCAN and HSE06 levels of a strained layer in VASP, 2 runs (32 atoms): 399 to 1,033 s each on 16 vCPUs (AMD EPYC).", "r²SCAN levels of a strained layer, without and with spin–orbit coupling, in VASP, 2 runs (32 atoms): 288 to 296 s each on 16 vCPUs (AMD EPYC, Intel Xeon).", "r²SCAN relaxation of the superlattice in VASP (128 atoms): 804 s on 60 vCPUs (AMD EPYC)."]}